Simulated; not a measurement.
{"material": "amorphous SiO₂/largely crystalline HfO₂ with an oxide layer of 75% Yb and 25% In", "family": "dipole layers between amorphous silica and largely crystalline hafnia", "design": {"dopant": "Yb", "codopant": "In", "share": 25}, "added_cations_1e14_per_cm2": {"In": 1.81, "Yb": 5.44}, "method": "Learned potentials made this structure. NEP89 quenched the two films, and PET-MAD relaxed them, and then, with every mass set to 25 u, melted the middle of the stack at 5000 K, held it at 3200 K for 4.5 ps, cooled it to 1400 K in 9 ps and then to 100 K, and relaxed it. r²SCAN in VASP at 420 eV (PAW, Γ point, dipole correction) then relaxed it for up to 12 steps, towards 0.12 eV/Å. Atoms tagged 0 stayed where the potentials put them, and those tagged 2 moved as one body. A threshold shift is the vacuum step of a blank, which is the same stack with a layer of HfO₂, less this stack's. The learned potential is poor for open 4f shells, so it melted Lu in place of Yb, and only the DFT relaxation tells the two apart. There Yb is trivalent, with its 4f electrons held in the core, so their levels are left out of the gap. Our DFT code has no PAW file of Eu, Gd or Yb with 4f in the core, so VASP calculated these cells. The undoped ones are our DFT code's.", "check_against_measurements": "This method missed its check: for six elements, differences between mean shifts were 0.32 V off, where 0.25 was allowed and predicting no change gives 0.44. That supports a large change's direction, and not its size. The other quantities are unchecked. No measured shift was compared for In. No measured shift was compared for Yb.", "limits": "There is no silicon channel, gate metal or fixed charge, and the layer was put at the interface by hand. The potentials have no explicit long-range electrostatics. PET-MAD's energies favour large dipoles more than r²SCAN's do, so it probably exaggerates differences between layers. The slab's free faces can set its gap. The melt's height is fixed by an assumed volume for each oxide, which the added thickness mostly repeats.", "note": "This is one small glass. Its step scatters from glass to glass by 0.6 to 1.2 V, depending on the layer, so only the mean of many is a prediction. A state's shares are of its weight inside VASP's PAW spheres, and another division would give other shares.", "zero_of_the_shifts": "The blank only adds HfO₂ to HfO₂, which should shift nothing, yet its vacuum step lies 0.26 ± 0.05 V from that of the stack with no layer, for an unknown cause. So the zero of these shifts is unsure by about that much, and those from the blank were mostly more negative than the measured ones. This layer's mean shift is negative from the blank and positive from the stack with no layer, so the calculation doesn't show which way it moves a threshold.", "threshold_shift_of_all_cells_V": {"mean": -0.165, "standard_error": 0.072, "cells": 125, "mean_from_the_stack_with_no_layer": 0.103}, "r2SCAN": {"vacuum_step_hafnia_less_silica_eV": -1.101, "slab_gap_eV": 3.532, "highest_filled_state_shares": {"O": 0.88, "Si": 0.0, "Hf": 0.01, "In": 0.01, "Yb": 0.1}, "lowest_empty_state_shares": {"O": 0.14, "Si": 0.0, "Hf": 0.85, "In": 0.01, "Yb": 0.0}, "threshold_shift_V": -0.574, "largest_force_left_eV_per_angstrom": 0.122, "dopants": {"In": {"effective_coordination_number": 5.09, "oxygen_bond_angstrom": 2.165, "share_of_its_oxygens_on_Si": 0.09, "share_of_its_oxygens_on_Hf": 0.82}, "Yb": {"effective_coordination_number": 4.84, "oxygen_bond_angstrom": 2.176, "share_of_its_oxygens_on_Si": 0.2, "share_of_its_oxygens_on_Hf": 0.76}}, "Si_O_Si_bridges": 46, "oxygens_on_one_Si": 4, "O_O_bonds": 0}, "structure_from_the_learned_potentials": {"cell_angstrom": [10.5, 10.5, 29.0], "elements": "O O O Si O O O Si Si Si O O O O Si O O O O O O O O O O Si Si O O O Si Si O Si O O Si O O O Si Si Si O Si O O Si O O O O O O O O Si O Si O O Si Si O Si O Si Si O Si O O O Hf O O Hf O O Hf O O O Hf O O Hf Hf Hf O O Hf Hf O O O Hf Hf O O O O O O O Hf O Hf Hf Hf O O O O O O O Hf O O Hf O O Hf O Hf O O O Hf Hf O Hf O O O O O O O O Hf Hf O O O In Yb O Yb Yb O O Yb In Yb O O O O Yb O O O", "tags": "10011101101011011000001010011010111000100000101001110010001011000011011122122111111212222111221121222212211112121222111122112111111121211222212111111111111111111111", "positions_angstrom": [[8.202, 10.377, 11.972], [8.244, 7.063, 5.045], [1.873, 1.411, 6.865], [3.545, 3.857, 12.026], [0.995, 6.48, 12.731], [1.872, 6.292, 10.167], [1.326, 9.439, 7.134], [7.991, 6.288, 10.802], [9.935, 2.659, 9.482], [7.905, 9.722, 8.341], [7.542, 2.526, 12.044], [9.821, 8.393, 6.324], [9.604, 6.342, 10.988], [5.091, 3.31, 12.345], [4.308, 3.884, 6.254], [1.626, 0.453, 11.6], [5.948, 3.321, 9.907], [9.495, 9.501, 8.67], [7.973, 9.884, 5.13], [5.726, 4.216, 5.53], [7.394, 2.097, 5.398], [3.8, 10.243, 7.359], [10.118, 1.796, 12.516], [7.485, 3.846, 7.447], [7.581, 6.025, 9.257], [7.238, 3.66, 5.834], [0.405, 1.994, 6.614], [0.785, 2.723, 10.37], [3.512, 5.234, 12.762], [1.698, 5.361, 7.601], [4.474, 9.264, 12.941], [2.68, 9.256, 7.981], [3.48, 3.905, 10.384], [2.007, 9.478, 11.086], [8.961, 1.573, 10.163], [7.784, 0.582, 7.46], [1.443, 4.853, 6.07], [3.001, 4.612, 5.559], [7.091, 5.138, 11.646], [8.394, 4.509, 5.056], [8.338, 4.94, 8.305], [3.43, 1.327, 7.254], [1.965, 6.646, 8.54], [0.536, 7.417, 8.597], [7.126, 9.352, 11.275], [4.382, 4.26, 7.858], [9.257, 4.123, 9.366], [0.031, 8.687, 7.726], [7.431, 8.528, 7.302], [2.477, 9.633, 9.54], [3.153, 8.816, 12.021], [5.692, 9.617, 11.9], [0.649, 3.451, 5.977], [0.347, 5.81, 5.267], [7.059, 9.672, 9.689], [4.195, 2.248, 6.167], [9.213, 5.822, 5.582], [9.158, 5.789, 7.209], [6.432, 3.559, 11.474], [9.852, 1.128, 5.734], [0.711, 8.504, 11.119], [1.112, 1.964, 11.779], [8.248, 0.815, 5.906], [3.086, 7.684, 7.921], [8.273, 8.459, 5.887], [10.147, 2.132, 8.009], [0.673, 6.872, 11.196], [4.432, 3.335, 9.217], [3.798, 1.894, 8.726], [8.694, 1.418, 11.754], [8.566, 7.704, 14.136], [7.412, 7.703, 11.442], [9.128, 1.04, 21.679], [5.205, 9.877, 22.38], [3.943, 4.578, 18.209], [3.931, 2.734, 23.577], [5.404, 6.198, 22.067], [8.732, 9.868, 19.86], [9.416, 7.943, 21.281], [2.508, 4.098, 19.816], [9.417, 7.914, 18.295], [4.141, 2.697, 16.289], [4.302, 7.779, 17.779], [2.824, 7.76, 23.323], [9.038, 4.443, 18.111], [1.036, 4.41, 21.884], [5.298, 2.664, 22.037], [7.758, 0.998, 23.215], [0.367, 6.406, 21.867], [1.418, 4.525, 18.053], [6.76, 3.206, 19.463], [7.707, 8.073, 19.557], [2.584, 4.413, 23.186], [3.385, 9.715, 23.772], [8.839, 3.71, 21.349], [7.297, 6.672, 21.064], [10.466, 2.608, 22.144], [10.173, 9.854, 18.294], [6.004, 8.146, 22.869], [6.853, 5.985, 23.564], [3.791, 4.317, 21.541], [6.319, 4.383, 21.66], [3.767, 2.376, 19.405], [8.718, 9.518, 23.177], [1.13, 8.355, 22.414], [0.042, 6.07, 18.184], [4.123, 10.252, 16.758], [2.587, 8.864, 16.964], [7.951, 4.848, 19.736], [7.979, 7.619, 22.738], [6.307, 4.2, 16.979], [9.127, 2.667, 23.696], [1.416, 5.364, 15.171], [1.453, 2.743, 23.749], [1.555, 6.169, 23.628], [1.108, 0.751, 22.208], [8.711, 2.788, 15.769], [5.336, 6.035, 17.327], [4.912, 7.878, 13.696], [4.857, 6.303, 19.969], [10.216, 9.848, 21.615], [3.858, 7.787, 21.665], [9.546, 9.92, 16.352], [5.221, 2.827, 18.011], [6.142, 0.054, 23.955], [2.556, 4.207, 16.35], [6.18, 1.022, 18.292], [9.846, 5.801, 20.053], [4.093, 0.074, 13.758], [3.325, 7.471, 19.683], [8.133, 4.549, 16.195], [3.498, 9.552, 19.381], [7.89, 4.311, 23.062], [9.568, 1.306, 18.319], [6.422, 0.936, 21.65], [1.987, 6.131, 20.381], [1.293, 2.528, 20.29], [6.652, 2.75, 23.545], [9.283, 6.043, 23.074], [3.808, 0.938, 21.701], [4.009, 6.026, 23.586], [5.318, 9.729, 18.331], [2.684, 1.134, 23.348], [0.868, 9.879, 19.973], [8.289, 5.042, 14.218], [6.962, 8.808, 17.751], [2.392, 0.788, 19.781], [2.909, 6.689, 14.121], [3.943, 5.695, 15.829], [8.386, 8.094, 16.231], [7.907, 1.361, 19.615], [6.068, 9.19, 20.253], [1.587, 2.45, 15.723], [10.195, 1.538, 16.266], [10.104, 6.119, 14.237], [3.249, 1.072, 15.358], [9.565, 6.208, 16.359], [1.476, 0.013, 17.413], [1.627, 7.514, 18.156], [6.679, 6.568, 15.876], [6.824, 6.624, 13.753], [7.123, 6.296, 18.564], [2.193, 8.45, 15.173], [2.317, 2.809, 12.492]]}, "structure_after_r2SCAN": {"cell_angstrom": [10.5, 10.5, 29.0], "elements": "O O O Si O O O Si Si Si O O O O Si O O O O O O O O O O Si Si O O O Si Si O Si O O Si O O O Si Si Si O Si O O Si O O O O O O O O Si O Si O O Si Si O Si O Si Si O Si O O O Hf O O Hf O O Hf O O O Hf O O Hf Hf Hf O O Hf Hf O O O Hf Hf O O O O O O O Hf O Hf Hf Hf O O O O O O O Hf O O Hf O O Hf O Hf O O O Hf Hf O Hf O O O O O O O O Hf Hf O O O In Yb O Yb Yb O O Yb In Yb O O O O Yb O O O", "tags": "10011101101011011000001010011010111000100000101001110010001011000011011122122111111212222111221121222212211112121222111122112111111121211222212111111111111111111111", "positions_angstrom": [[8.187, 10.376, 11.981], [8.244, 7.063, 5.045], [1.873, 1.411, 6.865], [3.525, 3.879, 12.006], [0.918, 6.481, 12.734], [1.859, 6.295, 10.166], [1.326, 9.439, 7.134], [7.973, 6.297, 10.777], [9.924, 2.654, 9.48], [7.905, 9.722, 8.341], [7.516, 2.517, 12.024], [9.821, 8.393, 6.324], [9.585, 6.352, 10.944], [5.074, 3.353, 12.344], [4.308, 3.884, 6.254], [1.604, 0.464, 11.594], [5.938, 3.311, 9.9], [9.495, 9.501, 8.67], [7.973, 9.884, 5.13], [5.726, 4.216, 5.53], [7.394, 2.097, 5.398], [3.8, 10.243, 7.359], [10.102, 1.808, 12.509], [7.485, 3.846, 7.447], [7.566, 6.033, 9.23], [7.238, 3.66, 5.834], [0.405, 1.994, 6.614], [0.773, 2.731, 10.368], [3.453, 5.278, 12.694], [1.698, 5.361, 7.601], [4.446, 9.236, 12.934], [2.68, 9.256, 7.981], [3.467, 3.907, 10.367], [1.985, 9.49, 11.076], [8.956, 1.561, 10.161], [7.784, 0.582, 7.46], [1.443, 4.853, 6.07], [3.001, 4.612, 5.559], [7.081, 5.132, 11.606], [8.394, 4.509, 5.056], [8.338, 4.94, 8.305], [3.43, 1.327, 7.254], [1.965, 6.646, 8.54], [0.536, 7.417, 8.597], [7.113, 9.351, 11.279], [4.382, 4.26, 7.858], [9.243, 4.117, 9.369], [0.031, 8.687, 7.726], [7.431, 8.528, 7.302], [2.46, 9.649, 9.532], [3.141, 8.829, 11.989], [5.682, 9.6, 11.914], [0.649, 3.451, 5.977], [0.347, 5.81, 5.267], [7.058, 9.682, 9.691], [4.195, 2.248, 6.167], [9.213, 5.822, 5.582], [9.158, 5.789, 7.209], [6.418, 3.562, 11.463], [9.852, 1.128, 5.734], [0.695, 8.51, 11.113], [1.098, 1.977, 11.776], [8.248, 0.815, 5.906], [3.086, 7.684, 7.921], [8.273, 8.459, 5.887], [10.147, 2.132, 8.009], [0.65, 6.876, 11.189], [4.426, 3.333, 9.214], [3.798, 1.894, 8.726], [8.678, 1.415, 11.752], [8.451, 7.669, 14.145], [7.397, 7.705, 11.415], [8.818, 0.98, 21.647], [4.895, 9.817, 22.348], [3.723, 4.522, 18.141], [3.621, 2.674, 23.546], [5.094, 6.137, 22.035], [8.491, 9.819, 19.82], [9.093, 7.898, 21.252], [2.272, 4.038, 19.767], [9.198, 7.853, 18.286], [3.969, 2.648, 16.269], [4.084, 7.707, 17.755], [2.514, 7.7, 23.292], [8.781, 4.443, 18.106], [0.726, 4.35, 21.852], [4.988, 2.604, 22.005], [7.448, 0.937, 23.184], [0.056, 6.346, 21.835], [1.192, 4.477, 18.001], [6.526, 3.164, 19.423], [7.473, 8.009, 19.544], [2.274, 4.353, 23.155], [3.075, 9.655, 23.74], [8.536, 3.654, 21.323], [6.996, 6.611, 21.037], [10.156, 2.548, 22.112], [9.949, 9.795, 18.31], [5.693, 8.086, 22.837], [6.543, 5.925, 23.533], [3.48, 4.257, 21.51], [6.008, 4.323, 21.628], [3.543, 2.344, 19.383], [8.408, 9.458, 23.146], [0.82, 8.295, 22.382], [-0.178, 6.016, 18.214], [3.909, 10.206, 16.772], [2.391, 8.822, 16.968], [7.669, 4.819, 19.718], [7.669, 7.559, 22.707], [6.12, 4.151, 16.954], [8.817, 2.607, 23.665], [1.295, 5.319, 15.121], [1.143, 2.683, 23.718], [1.244, 6.109, 23.596], [0.798, 0.691, 22.177], [8.563, 2.754, 15.782], [5.14, 5.976, 17.243], [4.832, 7.834, 13.676], [4.548, 6.204, 19.974], [9.905, 9.787, 21.584], [3.548, 7.727, 21.634], [9.394, 9.856, 16.346], [5.013, 2.79, 17.997], [5.832, -0.006, 23.923], [2.375, 4.148, 16.329], [5.919, 0.968, 18.304], [9.54, 5.764, 20.051], [4.081, 0.033, 13.777], [3.059, 7.393, 19.652], [7.954, 4.504, 16.188], [3.275, 9.471, 19.354], [7.58, 4.251, 23.031], [9.337, 1.236, 18.301], [6.111, 0.876, 21.619], [1.669, 6.07, 20.31], [1.068, 2.478, 20.261], [6.342, 2.69, 23.514], [8.973, 5.983, 23.043], [3.498, 0.878, 21.67], [3.699, 5.965, 23.554], [5.109, 9.657, 18.322], [2.373, 1.074, 23.316], [0.617, 9.79, 19.982], [8.164, 4.998, 14.204], [6.762, 8.78, 17.728], [2.142, 0.722, 19.698], [2.801, 6.66, 14.107], [3.79, 5.606, 15.762], [8.213, 8.046, 16.242], [7.661, 1.31, 19.589], [5.84, 9.109, 20.229], [1.431, 2.396, 15.714], [10.035, 1.473, 16.272], [9.991, 6.081, 14.243], [3.118, 1.018, 15.325], [9.413, 6.149, 16.358], [1.275, -0.023, 17.468], [1.402, 7.455, 18.098], [6.522, 6.516, 15.837], [6.736, 6.58, 13.721], [6.852, 6.27, 18.546], [2.086, 8.448, 15.152], [2.314, 2.816, 12.484]]}, "run_times": ["melt and quench of 2 cells with the learned potential PET-MAD, 64 runs (164 atoms): 4,088 to 6,541 s each on 4 vCPUs (AMD EPYC).", "r²SCAN relaxation in VASP, 127 runs (164 atoms): 902 to 9,894 s each on 16 vCPUs (AMD EPYC, Intel Xeon).", "HSE06 single point in VASP, 4 runs (164 atoms): 1,234 to 2,274 s each on 16 vCPUs (AMD EPYC).", "r²SCAN relaxation in VASP, with no result as it passed its time limit: 24,004 s on 16 vCPUs (AMD EPYC)."]}